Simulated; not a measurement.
{"formula": "WCo2Ni", "space_group": "I4/mmm", "property": "magnetocrystalline anisotropy and orbital moments", "method": {"name": "r²SCAN with spin–orbit coupling, in the projected form, by second variation, summed by tetrahedra", "program": "dft", "known_error": "On 20 ferromagnetic metals in our tests, given their measured structures and orders, it had the measured easy direction for 16 and the anisotropy constant within a factor of two for 10, but another order can reverse its sign. r²SCAN has no unique form for spins that can tilt. On 60 random magnets with small cells, in the DFT code but with smearing, older PAW data and coarser k-meshes, the spin–orbit part in its multicollinear form, which we trust less, differed from the projected form's by a median of 21%, and had the other sign for 6. In the projected form, second variation came within 10% of self-consistent runs for 56 of the 58 of those that had both."}, "notes": ["With so heavy an element, second variation can be a third off a self-consistent result.", "The anisotropy is for 0 K, and includes the dipolar energy. We haven't tested the orbital moments against measurements.", "The remaining notes are on the crystal's structure and ground state.", "r²SCAN puts the magnetic metals Cr, Fe and Co too low in energy beside many of their compounds, so one that has been made can seem unstable, most of all where that element is among its competing phases.", "r²SCAN can give a metal moments that are too large, or that the real one lacks, and can choose the wrong order."], "values": {"anisotropy_constant_MJ_per_m3": 2.59, "anisotropy_energy_meV_per_magnetic_atom": 0.38, "easy_axis": "c", "direction_is_clear_of_the_k_point_error": true, "orbital_moments_μB": {"spins along c": {"Co": 0.086}, "spins along a": {"Co": 0.078}}}, "structure": {"cell": {"a": 3.66, "c": 6.975}, "sites": [["W", "2a", 0, 0, 0], ["Co", "4d", 0, 0.5, 0.25], ["Ni", "2b", 0, 0, 0.5]], "relaxed_in": "r²SCAN", "starting_structure": "a calculated one from the Alexandria database"}, "ground_state": {"method": "r²SCAN", "program": "dft", "energy_above_hull_meV_per_atom": 126, "magnetic_order": "antiferromagnetic"}, "notes_on_the_results": {"notes": ["In the calculated order, spins are opposed in all of the Co–Co pairs at 2.59 Å and in all at 3.49 Å. The real crystal's pattern can be another.", "Spin–orbit coupling is added to the collinear state by second variation. In r²SCAN the spin moments within atomic spheres are Co ±1.18 μB.", "The easy axis is c. Spins at right angles to it, along a, cost 0.378 meV per magnetic atom more, so K = 2.59 MJ/m³, to within about 0.13 from the k-points and how they are summed.", "In meV per magnetic atom, the energy along a less that along c is made of +0.350 from spin–orbit coupling in second variation with smearing, +0.022 from removing the smearing and +0.007 from the dipolar fields between the atoms (without a sample's shape). Half the change in each element's spin–orbit energy is W +0.103, Co +0.210, Ni +0.017. That splits what two elements cause together equally between them, and would add up to the first part if second order were exact.", "Orbital moments are means over a site's atoms, projected on orthogonalised (Löwdin) atomic orbitals, in second variation, and positive where parallel to the atom's spin.", "The dipolar part is summed over the spin density of the run without spin–orbit coupling. It leaves out each atom's field on itself, taking an atom to be all the points that lie nearest to it. With touching spheres as the atoms, it would be +0.006 meV per magnetic atom, in place of +0.007.", "In its projected form, r²SCAN sees the spin density only along the direction that is being tested, so a tilt of the spins away from that direction has no exchange field.", "The finest k-mesh has 6,912 points. The directions' energies are summed on it by tetrahedra, which have no smearing but converge more slowly with the k-mesh. The density, the spin and orbital moments and the elements' shares have a Gaussian smearing of 0.1 eV. The PAW data and the cutoff, of 561 eV, are the defaults of the DFT code."]}, "run_times": {"this_property": ["r²SCAN single point (4 atoms, 864 k-points, spin-polarised): 14 s on 4 vCPUs (Intel Xeon).", "NumPy and SciPy, dipolar sum over the spin density: 1 s on 4 vCPUs (Intel Xeon).", "r²SCAN single point with force-theorem magnetic anisotropy, continued from the converged state (4 atoms, 864 k-points, 6,912-point k-mesh for the non-self-consistent bands, spin-polarised): 1.9 min on 4 vCPUs (Intel Xeon).", "Together these used 8.7 vCPU-minutes."]}}